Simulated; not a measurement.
{"formula": "Pt14AuIn", "space_group": "Amm2", "property": "Mössbauer parameters", "of": {"nucleus": "197Au"}, "method": {"name": "r²SCAN", "program": "dft", "known_error": "Those of linear gold(I) were 11 to 38% too small, and those of square-planar gold(III) up to 1.9 mm/s off, most of all where the measured one is near zero."}, "notes": ["Spin–orbit coupling is left out, which can move the gradients at and beside Pt, Au and In. In our tests it moved some heavy elements' by next to nothing, and Bi's in Bi₂Se₃ by over half."], "structure": {"cell": {"a": 9.347, "b": 5.557, "c": 9.657}, "sites": [["Pt", "2a", 0, 0, 0], ["Pt", "2a", 0, 0, 0.5002], ["Pt", "4c", 0.2489, 0, 0.1603], ["Pt", "4c", 0.2509, 0, 0.6606], ["Pt", "4d", 0, 0.2499, 0.7498], ["Pt", "4e", 0.5, 0.2493, 0.0712], ["Pt", "8f", 0.2481, 0.2499, 0.9117], ["Au", "2b", 0.5, 0, 0.3215], ["In", "2b", 0.5, 0, 0.823]], "relaxed_in": "r²SCAN", "starting_structure": "a calculated one from the Alexandria database"}, "values": {"sites": {"Au": {"isomer_shift_mm_per_s": null, "quadrupole_splitting_mm_per_s": 1.53, "Vzz_1e21_V_per_m2": 13.5, "asymmetry": 0.64, "Vzz_axis": "along b (towards a neighbouring In)"}}}, "ground_state": {"method": "r²SCAN", "program": "dft", "energy_above_hull_meV_per_atom": 54, "magnetic_order": "none"}, "notes_on_the_results": {"notes": ["The parameters are for atoms at rest. Velocities are for the γ ray of 77.3 keV. The splitting has the sign of eQVzz, for the ground level's tabulated quadrupole moment Q of +547 mb (Stone, IAEA, INDC(NDS)-0833, 2021).", "At Au the isomer shift comes out as +0.03 mm/s.", "By Löwdin's projections in the DFT code, Au's d orbitals hold 9.67 electrons, and dxy + dx²−y² − (dxz + dyz)/2 − dz² is +0.02, with z along the axis of Vzz. These counts move charge from anions to cations, so they compare only between sites with like neighbours, and to about 0.03 electron. A positive imbalance makes Vzz more positive, but uneven p orbitals, which aren't counted, often outweigh it.", "The isomer shift is against a source in Pt, from the density at the nucleus by a straight line that is fitted to the measured shifts of 12 sites. It misses those by nearly a fifth of their range, so the shift isn't given as a value."]}, "run_times": {"this_property": ["r²SCAN single point with electric field gradients (16 atoms, 768 k-points): 8.9 min on 4 vCPUs (Intel Xeon).", "r²SCAN single point with electric field gradients on a coarser k-mesh as a check (16 atoms, 384 k-points): 3.5 min on 4 vCPUs (Intel Xeon).", "r²SCAN single point (16 atoms, 864 k-points): 50 s on 16 vCPUs (AMD EPYC).", "Together these used 63 vCPU-minutes."]}}